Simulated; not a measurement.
{"formula": "Na2Nb3Cl9", "space_group": "C2/m", "property": "spin–orbit splittings at the band edges", "method": {"name": "r²SCAN with spin–orbit coupling", "program": "dft", "known_error": "In our tests on 11 semiconductors with no atom heavier than tellurium, r²SCAN's split-off energies were typically 5% under the measured ones (in Carrier and Wei, arXiv:cond-mat/0403409), while its gaps are usually too narrow, and its spin splittings have had only one test against measurement (Sakano et al., arXiv:1205.3005)."}, "notes": ["The bands, and so the gap, were made self-consistent with spin–orbit coupling, with no atom moved.", "The crystal has an inversion, which with time reversal keeps every level twofold, so no band's spins are split.", "Coordinates of k are in the reciprocal axes of the conventional cell.", "The remaining notes are on the crystal's structure and ground state.", "The gap of a halide in r²SCAN is typically 25 to 35% too narrow, by our tests."], "values": {"r²SCAN_gap_without_the_coupling_eV": 1.11, "r²SCAN_gap_with_the_coupling_eV": 1.1, "valence_top_at": "near k = (0.17, 0, 0.21)", "conduction_bottom_at": "Γ", "valence_spin_splitting_meV": 0, "valence_spin_splitting_coefficient_α_eV_Å": 0, "conduction_spin_splitting_meV": 0, "conduction_spin_splitting_coefficient_α_eV_Å": 0}, "structure": {"cell": {"a": 9.523, "b": 16.133, "c": 9.364, "beta": 113.38}, "sites": [["Na", "8j", 0.1158, 0.1608, 0.35], ["Nb", "4i", 0.3639, 0, 0.1266], ["Nb", "8j", 0.1361, 0.4101, 0.1442], ["Cl", "4g", 0, 0.287, 0], ["Cl", "4i", 0.1748, 0, 0.6606], ["Cl", "4i", 0.193, 0, 0.2867], ["Cl", "8j", 0.0032, 0.394, 0.3192], ["Cl", "8j", 0.1793, 0.1074, 0.9779], ["Cl", "8j", 0.1887, 0.2049, 0.6643]], "relaxed_in": "r²SCAN", "starting_structure": "a calculated one from the Materials Cloud three-dimensional crystals database, as copied in the data set Massive Atomic Diversity"}, "ground_state": {"method": "r²SCAN", "program": "dft", "energy_above_hull_meV_per_atom": 4, "magnetic_order": "none"}, "notes_on_the_results": {"notes": ["Without the coupling, neither edge is a threefold level that lies clear of the other bands, so no split-off energy is given."]}, "run_times": {"this_property": ["r²SCAN+SOC single point with band energies (28 atoms, 20 k-points, with a search for the band edges over many further k-points): 40 s on 16 vCPUs (AMD EPYC)."]}}